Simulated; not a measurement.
{"formula": "Pd3Bi2As2", "space_group": "P2_1/c", "property": "band gap", "method": {"name": "HSE06, without phonons or spin–orbit coupling, but for the values that name the coupling", "program": "dft", "known_error": "In our tests HSE06 closed several narrow gaps, of up to 0.3 eV, and an optical one of 0.75 eV. A zero can also be false where the real crystal has a lower symmetry."}, "values": {"band_gap_eV": 0.0, "band_gap_with_spin_orbit_eV": 0.0}, "structure": {"cell": {"a": 6.639, "b": 7.109, "c": 6.877, "beta": 111.69}, "sites": [["Pd", "2a", 0, 0, 0], ["Pd", "4e", 0.3148, 0.0288, 0.7959], ["Bi", "4e", 0.1487, 0.6517, 0.903], ["As", "4e", 0.3547, 0.1591, 0.1523]], "relaxed_in": "r²SCAN", "starting_structure": "a calculated one from the Alexandria database"}, "ground_state": {"method": "r²SCAN", "program": "dft", "energy_above_hull_meV_per_atom": 91, "band_gap_eV": 0.0, "band_gap_with_spin_orbit_eV": 0.0, "magnetic_order": "none"}, "notes_on_the_results": {"notes": ["When HSE06 is made self-consistent with spin–orbit coupling, there is still no gap."]}, "run_times": {"this_property": ["HSE06 single point with band energies (14 atoms, 48 k-points, bands at 11 k-points): 92 s on 16 vCPUs (Intel Xeon).", "r²SCAN+SOC single point with band energies (14 atoms, 96 k-points, with a search for the band edges over many further k-points): 2.6 min on 16 vCPUs (Intel Xeon).", "HSE06+SOC single point with band energies (14 atoms, 48 k-points, bands at 3 k-points): 10 min on 16 vCPUs (Intel Xeon).", "Together these used 3.8 vCPU-hours."]}}